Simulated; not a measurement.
{"formula": "K2CaPu3O12", "space_group": "C2/m", "property": "band gap", "method": {"name": "HSE06, without phonons or spin–orbit coupling", "program": "dft", "known_error": "We have no test on such magnets, and in our tests on four magnetic dioxides of actinides HSE06 missed the measured gap by 0.3 eV on average."}, "notes": ["The least direct gap is taken within one spin.", "Spin–orbit coupling, which is left out, splits a partly filled f shell, and may change this gap markedly.", "Coordinates of k are in the reciprocal axes of the conventional cell.", "The remaining notes are on the crystal's structure and ground state.", "A partly filled 5f shell has several states in r²SCAN, and a calculation can end in one that is up to 0.1 eV per atom above the lowest, with another gap and another ranking of the magnetic orders. An order of the 5f electrons can distort a crystal far more here than it really does: in our tests it strained a cubic one by 3.5%.", "r²SCAN puts the filled 5f levels of plutonium too high and the empty ones too low, so the real gap may be much wider than r²SCAN's, as it was by 1.5 to 2 eV in our tests of three dioxides.", "r²SCAN can choose the wrong magnetic order, or give one to a crystal that really has none."], "caution": "The crystal's structure or ground state is in some doubt; see the notes after the results.", "values": {"band_gap_eV": 2.6, "gap_type": "indirect", "valence_top_at": "zone-boundary point k = (0, 0, 0.5)", "conduction_bottom_at": "zone-boundary point k = (1, 0, 0)", "least_direct_gap_eV": 2.64, "least_direct_gap_at": "zone-boundary point k = (0, 0, 0.5)", "band_gap_with_spin_orbit_eV": null}, "structure": {"cell": {"a": 11.644, "b": 7.833, "c": 7.179, "beta": 118.51}, "sites": [["K", "4i", 0.4095, 0, 0.6918], ["Ca", "2a", 0, 0, 0], ["Pu", "2c", 0, 0, 0.5], ["Pu", "4e", 0.25, 0.25, 0], ["O", "4i", 0.1576, 0, 0.5228], ["O", "4i", 0.3241, 0, 0.0073], ["O", "8j", 0.0624, 0.1828, 0.7723], ["O", "8j", 0.1967, 0.1854, 0.1904]], "relaxed_in": "r²SCAN", "starting_structure": "a calculated one from the Alexandria database"}, "ground_state": {"method": "r²SCAN", "program": "dft", "energy_above_hull_meV_per_atom": 36, "band_gap_eV": 1.14, "band_gap_with_spin_orbit_eV": 0.85, "magnetic_order": "ferromagnetic", "kind_of_order_is_decided_in_this_method": false}, "notes_on_the_results": {"notes": ["Both edges belong to the majority spin.", "HSE06 with spin–orbit coupling isn't set up here for magnets. The change that the coupling makes in r²SCAN would leave a gap of 2.31 eV, but what it does to this partly filled shell there needn't hold in HSE06.", "The remaining notes are on the crystal's structure and ground state.", "The crystal's relaxation began in space group R-3m with 18 atoms in the primitive cell, and didn't keep that symmetry.", "The ground state's moments on plutonium are the spins alone, without the orbital moments that spin–orbit coupling brings. The real moments on plutonium, and their order, may be quite different, or they may vanish.", "The magnetic order is undecided, since an order that lay near or below parallel spins in rougher runs has no final run on this structure."]}, "run_times": {"this_property": ["HSE06 single point with band energies, 2 runs (18 atoms, 3×3×3 k-mesh, bands at 7 k-points, spin-polarised): 6.7 to 9.5 min each on 16 vCPUs (Intel Xeon).", "PBEsol+U single point, 2 runs (18 atoms, 2×2×2 k-mesh, spin-polarised): 20 to 33 s each on 4 vCPUs (Intel Xeon).", "PBEsol+U search for the lowest filling of the orbitals (18 atoms, 2×2×2 k-mesh, spin-polarised, light settings): 91 s on 4 vCPUs (Intel Xeon).", "Together these used 4.5 vCPU-hours."]}}